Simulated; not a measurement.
{"step": "NCHO* → NCO* + H*", "face": "Cu(111)", "about": "Part of a network of reactions for the thermal atomic layer deposition of Cu on itself. The slab was cut from the crystal at rev-vdW-DF2's lattice (a = 3.608 Å), and is 6.2 Å thick, with its lowest 50% of atoms held. In rev-vdW-DF2's tests of this slab with Cl, CO and an adatom, a finer k-mesh than the energies' moved an energy of adsorption by up to 0.02 eV (1.4%), a wider cell (where the site was the same) by 0.03 eV (2.2%), and more held layers by 0.04 eV (3.0%), where the percentages are of those energies' mean size.", "method": "Plane-wave PAW DFT in our DFT code. rev-vdW-DF2 made the structures and vibrations, from starts that learned potentials proposed, and r²SCAN+rVV10, optB88-vdW and RPBE are single points on those structures. optB88-vdW is close kin to rev-vdW-DF2, so their agreement shows little, and RPBE has no dispersion, so it binds large fragments too weakly. A star marks what is adsorbed. Each fragment is alone in its cell on a clean face, where a film that grows is crowded and rough. Energies are electronic, with no zero-point energy unless they say so. The slab is Cu64, with its lowest 32 atoms held, in a cell of 0.90 nm² by 22.5 Å, with a dipole correction. Its k-mesh is 2×2 shifted for structures and 4×4 shifted for energies, which are extrapolated from a Gaussian smearing of 0.2 eV. Each energy had a search for lower electronic states. rev-vdW-DF2's also tested for a magnet, and the other methods have spin only where it found one. Wavenumbers are with the slab held still, so by the reduced mass the stretch of a bond to one of its atoms is too low, by up to about half where that atom is much the lighter. Reactants and products are each at their lowest found, and apart, from runs that aren't among those timed here. Atoms count as bonded within 1.22 times the sum of their covalent radii plus 0.1 Å, and hollows of different stacking aren't told apart.", "search": "The learned potential PET-MAD began 18 scans and 40 guesses with the bonds half made, and refined the lowest, which it also tried at 24 other places. Another learned potential climbed from 32 copies of the lowest tops. DFT tried 4 of the lowest paths, and a lower one may exist. Moves between sites and conformers are taken to be faster than the step. One calculator jumped between all these structures, which is the likely cause of any warning on its trajectory's energy.", "known_errors": ["Against 15 barriers of small molecules on Ru, Rh, Ir and NiAl, derived from measurements (three are those of functionals that match molecular beams, one of them RPBE), the mean absolute error was 0.41 eV (46% of the mean size) in rev-vdW-DF2, 0.50 (55%) in r²SCAN+rVV10, 0.35 (39%) in optB88-vdW and 0.16 (18%) in RPBE. On average rev-vdW-DF2 put the 7 from the gas 0.56 eV (77%) too low, the 5 splittings on the surface 0.29 eV (31%) too low and the 3 recombinations 0.28 eV (22%) too high. In rev-vdW-DF2, 29 differences between them of over 0.2 eV (0.87 on average) were 58% off, and 86% had the right sign. So rev-vdW-DF2 missed our pass mark (0.2 eV and 25%, with differences under 50% off and 85% right in sign). RPBE met it. Trends between faces are barely tested. No measured case had a halogen, a precursor or a large ligand, or was on Mo or a silicide.", "A random 162 steps were searched again on PET-MAD alone, about three times as hard and from another seed. In rev-vdW-DF2 its top was over 0.1 eV lower (about 14% of a typical barrier) in 24, and that much higher in 11. Only 10 of the lower ones were converged saddles that lead to the products, and those were at most 0.5 eV lower.", "As a test of the program alone, VASP made r²SCAN+rVV10 single points on the same structures for 1099 steps of smaller fragments without spin. Its barriers differed from our DFT code's by a mean 0.004 eV (0.6% of their mean size), and by at most 0.03."], "outcome": "The top is a saddle that was converged on DFT's forces, with a negative curvature along its mode. DFT relaxations from its two sides gave the structures before and after it. Those could stop at 0.05 eV/Å, so either may be a shelf and no true minimum.", "top_above_the_reactants_eV": {"rev-vdW-DF2": 1.0, "r²SCAN+rVV10": 1.06, "optB88-vdW": 1.04, "RPBE": 0.9, "range": "0.16 eV, 16% of their mean size (0.06 eV without RPBE)"}, "reaction_energy_eV": {"rev-vdW-DF2": -0.45, "r²SCAN+rVV10": -0.52, "optB88-vdW": -0.42, "RPBE": -0.65, "range": "0.23 eV, 45% of their mean size (0.10 eV without RPBE)", "signs": "agree"}, "rates": {"about": "By transition-state theory, at kT/h over the highest in free energy of the top and the two sides, with no tunnelling, diffusion or count of equivalent paths. Where two fragments meet, a constant is per site, and is to be multiplied by both coverages. The adsorbate's atoms vibrate harmonically on a rigid slab, with imaginary modes and those under 50 cm⁻¹ raised to that, which understates the entropy of what is loosely bound.", "°C": [200, 300, 400], "forward": {"rev-vdW-DF2_zero_point_change_to_the_top_eV": -0.18, "rev-vdW-DF2_prefactor_over_the_top_at_300_°C_per_s": "3.1e+13", "log10_rate_constant_per_s": {"rev-vdW-DF2": [4.6, 6.2, 7.4], "r²SCAN+rVV10": [3.9, 5.7, 6.9], "optB88-vdW": [4.2, 5.9, 7.1], "RPBE": [5.7, 7.1, 8.2], "range": [1.8, 1.4, 1.3], "range_without_RPBE": [0.7, 0.5, 0.5]}}, "backward": {"rev-vdW-DF2_zero_point_change_to_the_top_eV": -0.07, "rev-vdW-DF2_prefactor_over_the_top_at_300_°C_per_s": "4.8e+12", "log10_rate_constant_per_s": {"rev-vdW-DF2": [-2.1, 0.5, 2.4], "r²SCAN+rVV10": [-3.5, -0.6, 1.4], "optB88-vdW": [-2.2, 0.4, 2.3], "RPBE": [-3.2, -0.3, 1.6], "range": [1.4, 1.1, 1.0], "range_without_RPBE": [1.4, 1.1, 1.0]}}}, "in_rev-vdW-DF2": {"apart": {"NCHO*": "N to 3 Cu; O to 1 Cu", "H*": "H to 3 Cu", "NCO*": "N to 3 Cu"}, "along_the_path": {"before": {"eV_against_the_top_on_the_structures_mesh": -0.8, "parting_C2–H3_Å": 1.11, "bonded": "N to 3 Cu"}, "top": {"eV_against_the_top_on_the_structures_mesh": 0.0, "parting_C2–H3_Å": 1.53, "bonded": "N to 3 Cu; H to 1 Cu"}, "after": {"eV_against_the_top_on_the_structures_mesh": -1.39, "parting_C2–H3_Å": 3.3, "bonded": "N to 3 Cu; H to 3 Cu"}}, "at_the_top": {"bonds_to_the_slab_Å": {"N1–Cu(s)": [1.98, 1.99, 1.99], "H3–Cu(s)": [1.66]}, "own_bonds_Å": {"N1–C2": 1.29, "C2–O4": 1.19}, "bader_charge_e": -0.85, "bader_charges_e": {"N1": -1.22, "C2": 1.58, "H3": -0.15, "O4": -1.06}, "work_function_eV": {"clean": 5.02, "with_it": 5.65}, "d_band_centre_of_the_bonded_atoms_when_clean_eV": -2.44, "largest_move_of_a_slab_atom_Å": 0.18, "wavenumbers_cm-1": "868i 40 121 197 254 284 297 664 756 1143 1349 1873", "structure_Å": "N1 0.00 0.00 1.27; C2 0.03 0.83 2.27; H3 0.13 2.22 1.65; O4 0.01 0.96 3.45; Cu(s) 0.00 -1.66 0.18; Cu(s) -1.37 0.60 -0.03; Cu(s) 1.37 0.60 -0.04; Cu(s) 0.02 2.83 0.11"}}, "run_times": ["a search for a fragment's poses with the learned potential PET-MAD (68 atoms): 309 s on 16 vCPUs (Intel Xeon).", "a search for a step's saddles with the learned potential PET-MAD (68 atoms): 1,083 s on 16 vCPUs (AMD EPYC).", "rev-vdW-DF2 search for a saddle and its ends in our DFT code, with the learned potential PET-MAD choosing the steps, 2 runs (68 atoms): 904 to 2,063 s each on 16 vCPUs (Intel Xeon).", "rev-vdW-DF2 relaxation of a slab in our DFT code (64 atoms): 33 s on 16 vCPUs (AMD EPYC).", "rev-vdW-DF2 single point on a slab in our DFT code, with a search for lower electronic states, 3 runs (64 to 68 atoms): 61 to 561 s each on 16 vCPUs (AMD EPYC, Intel Xeon).", "r²SCAN+rVV10 single point on a slab in our DFT code, with a search for lower electronic states, 2 runs (64 to 68 atoms): 156 to 169 s each on 16 vCPUs (AMD EPYC).", "optB88-vdW single point on a slab in our DFT code, with a search for lower electronic states, 2 runs (64 to 68 atoms): 51 to 58 s each on 16 vCPUs (AMD EPYC).", "RPBE single point on a slab in our DFT code, with a search for lower electronic states, 2 runs (64 to 68 atoms): 42 to 77 s each on 16 vCPUs (AMD EPYC).", "searches for saddles and their ends with a learned potential, and not DFT (68 atoms): 21 s on one shared H100.", "rev-vdW-DF2 force constants of an adsorbate by finite differences in our DFT code (68 atoms): 881 s on 16 vCPUs (Intel Xeon)."]}